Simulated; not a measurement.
{"formula": "C6O3N6", "space_group": "P2_1", "property": "band gap", "method": {"name": "HSE06, without phonons or spin–orbit coupling, but for the values that name the coupling", "program": "dft"}, "notes": ["Coordinates of k are in the reciprocal axes of the conventional cell."], "structure": {"cell": {"a": 5.828, "b": 7.485, "c": 9.027, "beta": 107.62}, "sites": [["C", "2a", 0.0178, 0, 0.391], ["C", "2a", 0.0826, 0.7106, 0.931], ["C", "2a", 0.1374, 0.2012, 0.196], ["C", "2a", 0.172, 0.109, 0.3381], ["C", "2a", 0.3387, 0.1188, 0.848], ["C", "2a", 0.4234, 0.6833, 0.0842], ["O", "2a", 0.0988, 0.8251, 0.048], ["O", "2a", 0.505, 0.2497, 0.3253], ["O", "2a", 0.477, 0.5997, 0.448], ["N", "2a", 0.1082, 0.4068, 0.5673], ["N", "2a", 0.1475, 0.0608, 0.7983], ["N", "2a", 0.2771, 0.6187, 0.9463], ["N", "2a", 0.3342, 0.2819, 0.1915], ["N", "2a", 0.3283, 0.8072, 0.1503], ["N", "2a", 0.4, 0.1383, 0.4246]], "relaxed_in": "r²SCAN+rVV10", "starting_structure": "a measured one from the Crystallography Open Database"}, "values": {"band_gap_eV": 3.75, "gap_type": "indirect", "valence_top_at": "Γ", "conduction_bottom_at": "zone-boundary point k = (0.5, 0, 0)", "least_direct_gap_eV": 3.91, "least_direct_gap_at": "zone-boundary point k = (0.5, 0, 0)", "band_gap_with_spin_orbit_eV": 3.75}, "ground_state": {"method": "r²SCAN+rVV10", "program": "dft", "energy_above_hull_meV_per_atom": 736, "band_gap_eV": 2.89, "magnetic_order": "none"}, "notes_on_the_results": {"notes": ["Spin–orbit coupling doesn't change the gap in r²SCAN on this structure, and so is taken not to change HSE06's.", "The remaining notes are on the crystal's structure and ground state.", "Its volume ends 7% smaller than in the measured structure from which it began. The calculation leaves out thermal and zero-point expansion."]}, "run_times": {"this_property": ["HSE06 single point with band energies (30 atoms, 24 k-points, bands at 1 k-point): 2.4 min on 16 vCPUs (AMD EPYC).", "r²SCAN single point (30 atoms, 24 k-points): 17 s on 4 vCPUs (Intel Xeon).", "r²SCAN single point (30 atoms, 120 k-points): 24 s on 16 vCPUs (AMD EPYC).", "r²SCAN single point with band energies, 2 runs (30 atoms, 24 k-points): 15 s (bands at 44 k-points) and 34 s (bands at 77 k-points) on 16 vCPUs.", "r²SCAN single point with band energies (30 atoms, 24 k-points, bands at 8 k-points): 28 s on 4 vCPUs (Intel Xeon).", "r²SCAN+SOC single point with band energies (30 atoms, 24 k-points, with a search for the band edges): 18 min on 16 vCPUs (AMD EPYC).", "Together these used 5.7 vCPU-hours.", "Of these, the runs added for a study of the band edges with spin–orbit coupling used 5.1 vCPU-hours."]}}